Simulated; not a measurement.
{"formula": "Hg2Nb2O7", "space_group": "Fd-3m", "property": "orbital make-up of the electronic states", "method": {"name": "r²SCAN, with Löwdin's projections of the states", "program": "our DFT code", "known_error": "In our tests on 61 crystals, our DFT code and VASP agreed within 0.05 eV on a centre and 1 point on a share nine times in ten, but another choice of orbitals often changes a share by 10 to 60% of itself, and typically moves a centre by 0.1 eV, or by 0.3 for an early metal's d and 0.7 for a metal's p."}, "notes": ["Our DFT code projects the states on free atoms' orbitals, made orthogonal by Löwdin's method, and our own script averages over energy, so counts and shares are approximate.", "A shell's centre is the mean energy of the middle 80% of its filled states, over all its element's atoms, and its marks are the means around their 10% and 90% points. Its count includes its share of the bonds, so a formally empty shell has one too.", "What a shell has below the lowest energy that is counted, as in the 2s bands of N, O and F, is left out, so its count can be short.", "Energies are from the valence-band top, and states are counted down to −12 eV, or −17 for Hg 5d. A shell may have gaps between its marks, so its centre is a mean and needn't be a level. Weight in a distant band can pull a mark far out, and the centre too.", "The shares of the highest filled and the lowest empty state are means over any states that are degenerate with them. Those within 0.3 eV can differ, since a flatter band nearby can outweigh that state.", "These states are calculated without spin–orbit coupling, which would split Hg 5d."], "caution": "Some of these results are doubtful; see the notes after them.", "structure": {"origin_choice": 2, "cell": {"a": 10.483}, "sites": [["Hg", "16c", 0, 0, 0], ["Nb", "16d", 0.5, 0.5, 0.5], ["O", "8a", 0.125, 0.125, 0.125], ["O", "48f", 0.4351, 0.125, 0.125]], "relaxed_in": "r²SCAN", "starting_structure": "a calculated one from the Materials Project"}, "values": {"filled_shells": {"Hg 5d": {"electrons_per_atom": 9.9, "centre_eV": -4.58, "lower_mark_eV": -5.5, "upper_mark_eV": -2.5}, "Nb 4d": {"electrons_per_atom": 2.5, "centre_eV": -3.55, "lower_mark_eV": -5.1, "upper_mark_eV": -1.1}, "O 2p": {"electrons_per_atom": 4.9, "centre_eV": -2.11, "lower_mark_eV": -4.9, "upper_mark_eV": -0.3}}, "shares_within_0.3_eV_of_the_valence_band_top_percent": {"O 2p": 87, "Hg 5d": 8, "Nb 4d": 2, "the rest": 3}, "shares_within_0.3_eV_of_the_conduction_band_bottom_percent": {"Nb 4d": 8, "O 2p": 8, "Hg 5d": 1, "the rest": 84}, "shares_of_the_highest_filled_state_percent": {"O 2p": 84, "Hg 5d": 11, "Nb 4d": 1, "the rest": 4}, "shares_of_the_lowest_empty_state_percent": {"Nb 4d": 8, "Hg 5d": 1, "O 2p": 1, "the rest": 90}}, "ground_state": {"method": "r²SCAN", "program": "our DFT code", "energy_above_hull_meV_per_atom": 0, "magnetic_order": "none"}, "notes_on_the_results": {"notes": ["The rest of the states lies in shells that aren't named, such as most elements' outer s, or in no orbital, as between the atoms. At the conduction-band bottom it is so large that the named shells are a poor description. Most metals' empty p shells aren't projected on, so their neighbours' counts and shares take in part of that weight.", "The remaining notes are on the crystal's structure and ground state.", "At its size, the gap in r²SCAN is typically 20 to 40% too narrow, by our tests, and can be under half the real one."]}, "run_times": {"this_property": ["Our DFT code, r²SCAN single point with density of states (22 atoms, 4×4×4 k-mesh, 9×9×9 k-mesh for the density of states): 10 s on 16 vCPUs (AMD EPYC)."]}}